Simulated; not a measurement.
{"formula": "HgIr2S4", "space_group": "Fd-3m", "property": "Mössbauer parameters", "of": {"nucleus": "193Ir"}, "method": {"name": "r²SCAN", "program": "dft", "known_error": "These runs use's own PAW data, which differ from the ground state's."}, "notes": ["Spin–orbit coupling is left out, which can move the gradients at and beside Hg and Ir. In our tests it moved some heavy elements' by next to nothing, and Bi's in Bi₂Se₃ by over half."], "caution": "The crystal's structure or ground state is in some doubt; see the notes after the results.", "values": {"sites": {"Ir": {"isomer_shift_mm_per_s": -0.51, "quadrupole_splitting_mm_per_s": -1.98, "Vzz_1e21_V_per_m2": -12.9, "asymmetry": 0, "Vzz_axis": "along ⟨111⟩"}}}, "structure": {"origin_choice": 2, "cell": {"a": 10.242}, "sites": [["Hg", "8a", 0.125, 0.125, 0.125], ["Ir", "16d", 0.5, 0.5, 0.5], ["S", "32e", 0.2691, 0.2691, 0.2691]], "relaxed_in": "r²SCAN", "starting_structure": "a guess, made by putting other elements into a structure that a learned potential had relaxed, and scaling its cell"}, "ground_state": {"method": "r²SCAN", "program": "dft", "energy_above_hull_meV_per_atom": 0, "magnetic_order": "none"}, "notes_on_the_results": {"notes": ["The parameters are for atoms at rest. Velocities are for the γ ray of 73 keV. The splitting has the sign of eQVzz, for the ground level's tabulated quadrupole moment Q of +751 mb (Stone, IAEA, INDC(NDS)-0833, 2021).", "By Löwdin's projections in the DFT code, Ir's d orbitals hold 7.84 electrons, and dxy + dx²−y² − (dxz + dyz)/2 − dz² is +0.07, with z along the axis of Vzz. These counts move charge from anions to cations, so they compare only between sites with like neighbours, and to about 0.03 electron. A positive imbalance makes Vzz more positive, but uneven p orbitals, which aren't counted, often outweigh it.", "The isomer shift is against Ir metal, from the density at the nucleus by a straight line that is fitted to the measured shifts of 7 sites. So few sites make the known error itself unsure, and five of them are complex ions, which we calculated in salts of our own choice.", "The remaining notes are on the crystal's structure and ground state.", "Without spin–orbit coupling, a narrow gap in r²SCAN of a compound of Sb, Te, Hg or Tl can be too wide as well as too narrow."]}, "run_times": {"this_property": ["r²SCAN single point with electric field gradients (14 atoms, 5×5×5 k-mesh): 24 s on 4 vCPUs (Intel Xeon).", "r²SCAN single point (14 atoms, 5×5×5 k-mesh): 17 s on 4 vCPUs (Intel Xeon).", "Together these used 2.7 vCPU-minutes."]}}